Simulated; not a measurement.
{"material": "amorphous In₃₅Zn₂₅Ge₂₁Sn₁₉ oxide", "nominal_atomic_percent": {"Ge": 8.16, "In": 13.59, "O": 61.17, "Sn": 7.38, "Zn": 9.71}, "how_its_cells_were_made": "The learned potential PET-MAD-S 1.6 cooled 6 melts of about 102 atoms (starting temperature 3400 to 3900 K) at 74 to 86 K/ps, with its pressure corrected to DFT's, to 45% of their starting temperature, and then to 300 K in a few ps. VASP, in r²SCAN+rVV10 without spin, then relaxed each glass's atoms and volume at 0 K. Springs kept the hot anions from pairing. So fast a quench leaves more disorder than a real glass has, and the composition may really crystallise or unmix.", "cell": "Number 4 of 6. One cell's values scatter about the glass's.", "atoms_in_the_cell": {"Ge": 8, "In": 14, "O": 63, "Sn": 8, "Zn": 10}, "structure": {"method": "A learned potential's quench, last relaxed in r²SCAN+rVV10 by our DFT code.", "cubic_cell_side_angstrom": 11.004, "positions_angstrom": {"Ge": [[2.31, 5.04, 0.54], [9.55, 8.61, 7.87], [6.27, 6.69, 4.65], [7.98, 7.45, 9.91], [5.91, 2.18, 2.63], [1.32, 3.87, 6.18], [8.13, 7.79, 1.88], [8.53, 3.15, 8.11]], "In": [[2.46, 8.58, 1.03], [10.75, 5.97, 1.65], [9.53, 5.9, 5.68], [8.83, 9.08, 4.81], [10.89, 0.22, 1.62], [7.72, 4.28, 10.91], [5.73, 9.96, 2.38], [0.6, 3.09, 3.39], [2.81, 5.9, 3.54], [10.8, 5.62, 8.85], [5.2, 6.6, 1.26], [4.17, 2.4, 7.42], [3.76, 10.13, 5.59], [2.29, 1.69, 10.17]], "O": [[6.12, 10.81, 0.48], [7.2, 8.06, 0.39], [2.81, 8.94, 7.48], [2.26, 4.04, 4.65], [10.0, 4.97, 3.79], [4.6, 1.98, 1.52], [5.24, 2.67, 4.18], [7.46, 6.17, 2.14], [3.17, 1.13, 6.04], [5.0, 6.86, 3.45], [4.23, 1.43, 9.23], [6.82, 7.08, 8.69], [5.06, 4.21, 6.71], [2.3, 3.4, 7.53], [0.06, 9.34, 7.44], [8.3, 4.13, 6.61], [1.43, 10.01, 2.12], [1.66, 8.71, 10.14], [1.3, 4.61, 2.07], [8.28, 9.32, 6.92], [0.12, 5.01, 6.68], [2.93, 3.66, 10.63], [5.53, 9.99, 6.71], [9.94, 3.69, 9.07], [6.77, 10.83, 9.05], [1.92, 9.37, 5.0], [3.76, 5.05, 1.83], [5.47, 7.08, 6.12], [4.29, 10.77, 3.59], [4.52, 8.57, 1.38], [9.38, 4.3, 1.26], [1.32, 0.8, 8.55], [2.52, 6.54, 5.5], [7.41, 8.92, 3.02], [10.04, 1.94, 2.62], [0.59, 1.71, 0.33], [10.66, 7.78, 5.13], [6.79, 3.53, 1.88], [4.14, 6.15, 8.39], [6.8, 4.99, 4.43], [5.78, 5.13, 10.86], [9.05, 8.83, 9.54], [7.01, 0.8, 2.65], [10.0, 10.4, 3.65], [8.35, 2.17, 10.76], [0.7, 5.47, 10.77], [8.67, 1.44, 7.76], [0.39, 2.45, 5.56], [8.04, 2.79, 4.28], [7.82, 10.99, 5.16], [2.04, 1.68, 3.07], [9.84, 7.77, 2.01], [9.52, 6.87, 7.63], [9.18, 10.44, 0.81], [1.34, 6.84, 8.11], [3.16, 10.93, 0.17], [1.54, 7.25, 2.49], [4.66, 8.79, 9.39], [7.98, 7.17, 4.89], [3.12, 6.62, 11.0], [6.11, 1.8, 6.73], [8.95, 6.06, 10.31], [7.09, 3.79, 8.95]], "Sn": [[4.8, 10.65, 10.0], [1.35, 7.99, 6.36], [7.89, 0.28, 10.67], [8.72, 0.98, 3.74], [6.59, 3.41, 5.65], [8.24, 4.42, 2.99], [2.98, 7.55, 9.11], [7.19, 0.15, 7.07]], "Zn": [[4.68, 3.64, 0.55], [10.19, 2.87, 10.95], [5.82, 5.33, 8.76], [1.29, 1.23, 6.75], [1.38, 9.98, 8.79], [3.05, 0.4, 2.11], [5.7, 8.31, 7.67], [3.95, 5.82, 6.53], [0.72, 8.83, 3.55], [3.37, 2.12, 4.33]]}}, "density": {"method": "The volume that VASP's r²SCAN+rVV10 gave after the learned potential's quench.", "known_error": "It was 4% from the measured density (root mean square) in 45 oxide glasses and dense films.", "g_per_cm3": 5.98}, "thermal_conductivity": {"method": "Calculated by the harmonic theory of Allen and Feldman, in r²SCAN+rVV10 without spin, by our plane-wave PAW DFT code. That relaxed the cell's atoms again at its volume, to 0.003 eV/Å, and found its force constants by perturbation theory, at 500 eV and Γ. They were interpolated to 4×4×4 wavevectors, with the long-ranged forces of the Born charges. A mode's diffusivity sums its couplings to the others by the heat flux, and we gave that sum's delta function a Gaussian's standard deviation of 0.96 meV, which is four spacings of the lower half of the modes. The modes have Bose–Einstein statistics, and the structure is frozen at every temperature. Anharmonicity, the long free paths of sound waves, any electrons' heat and a film's interfaces are left out.", "known_error": "It usually reads low, and it failed its check on films. For about 55 bulk oxide glasses at room temperature, it gave a median 0.8 of the measured value, and 0.65 to 1.1 for eight in ten. About a quarter of those were measured as diffusivities, which we multiplied by our own heat capacities. For 19 oxide and nitride films the median was 0.8 too, but that range was 0.5 to 1.6, and it predicted the changes between one laboratory's films no better than assuming none. In–Zn and In–Ga–Zn oxides read 0.45 to 0.75, and no oxide of Hf or Zr could be checked. Other temperatures are nearly unchecked, and the cold values can be much lower still, as Si₃N₄'s was at 100 K.", "cautions": ["Some of these results are doubtful; see the notes after them."], "at_300_k_w_per_m_k": 0.717, "along_x_y_and_z_at_300_k_w_per_m_k": [0.668, 0.707, 0.777], "by_temperature_w_per_m_k": {"100 K": 0.429, "150 K": 0.55, "200 K": 0.628, "250 K": 0.68, "300 K": 0.717, "400 K": 0.762, "500 K": 0.786, "600 K": 0.801}, "notes_on_the_results": {"cautions": ["In this cell, the Bragg reflections are near or over our limit for a glass, so there may be some crystalline order."]}}, "dielectric_response": {"method": "Perturbation theory in r²SCAN+rVV10 by our DFT code, on a shifted 2×2×2 mesh, with the ions' part from the harmonic modes at Γ. One soft mode can dominate that part in a cell.", "known_error": "These weren't themselves checked against measurements. In 356 oxide cells both constants were a median 2% above those of a method in VASP, whose static constant erred by about 25% against measured oxides. That one was 1.6 to 1.8 times too high for five of nine films with much La or Zr, and only 0.4 to 0.6 of the four highest measured constants, those of Nb₂O₅, SrTa₂O₆, LaLuO₃ and a bismuth borate.", "electronic_dielectric_constant": 4.01, "static_dielectric_constant": 13.0, "mean_born_charges_e": {"Ge": 3.35, "In": 3.33, "O": -2.01, "Sn": 3.95, "Zn": 2.16}}, "run_times": ["r²SCAN+rVV10 relaxation, perturbation theory with a field and Allen–Feldman sums in our DFT code (103 atoms): 645 s on 16 vCPUs (AMD EPYC)."]}